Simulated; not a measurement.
{"series": "Loss of OiPr from Ti(OiPr)ₙCl₄₋ₙ as a radical, in the gas", "what_changes": "the number of OiPr ligands, n", "about": "These values are gathered from the members' own records, and the series may have further members that aren't given here. A pair of members is compared in the methods that have both. The methods disagree on it if two put it in opposite orders, each by more than any stated margin, and it's otherwise too close to tell if one is within that margin. Signs are counted likewise. A percentage is null where the mean size is within the margin. Agreement between methods doesn't show that they're right.", "quantities": [{"quantity": "the reaction's enthalpy at 298 K, in kJ/mol", "methods_and_checks": ["Single points, in Gaussian bases, on PBE0-D3(BJ) structures, with shared vibrational and spin–orbit terms. CCSD(T) is in a triple-zeta basis, with MP2's correction to quadruple zeta. A member may never have been made. The check that follows covers only the members that are marked as within it. On 30 measured transition metals' bond enthalpies (nearly all to F, Cl or methyl, and none of them to Zr or Hf), ωB97M-V is off by a mean of 18 kJ/mol (4.8%), and passes the marks that were set beforehand."], "members": [{"member": "TiCl3(OiPr)", "note": "ωB97M-V's reaction energy is 41 kJ/mol below CCSD(T)'s 434 (both electronic), so the main value is unsure.", "ωB97M-V": 382.0, "PBE0-D3(BJ)": 388.1, "r²SCAN-D4": 414.8, "ωB97M(2)": 417.3, "CCSD(T)": 422.7}, {"member": "TiCl2(OiPr)2", "note": "ωB97M-V's reaction energy is 38 kJ/mol below CCSD(T)'s 431 (both electronic), so the main value is unsure.", "ωB97M-V": 382.1, "PBE0-D3(BJ)": 386.4, "r²SCAN-D4": 410.3, "ωB97M(2)": 412.2, "CCSD(T)": 419.9}, {"member": "TiCl(OiPr)3", "note": "ωB97M-V's reaction energy is 32 kJ/mol below CCSD(T)'s 430 (both electronic), so the main value is unsure.", "ωB97M-V": 387.1, "PBE0-D3(BJ)": 387.9, "r²SCAN-D4": 410.1, "ωB97M(2)": 411.5, "CCSD(T)": 419.3}, {"member": "Ti(OiPr)4", "ωB97M-V": 392.1, "PBE0-D3(BJ)": 390.6, "r²SCAN-D4": 409.2, "ωB97M(2)": 410.6}], "agreement": {"margin": 4.0, "all methods": {"on_each_member's_sign": {"agree": 4, "disagree": 0}, "on_each_pair's_order": {"agree": 0, "disagree": 2, "too_close_to_tell": 4}}, "PBE0-D3(BJ) against ωB97M-V": {"on_each_member's_sign": {"agree": 4, "disagree": 0}, "on_each_pair's_order": {"agree": 1, "disagree": 0, "too_close_to_tell": 5}, "mean_difference": 2.42, "mean_absolute_difference_as_percent_of_the_mean_size": 0.8, "mean_absolute_difference_in_changes_between_members_as_percent_of_their_mean_size": 74.5}, "r²SCAN-D4 against ωB97M-V": {"on_each_member's_sign": {"agree": 4, "disagree": 0}, "on_each_pair's_order": {"agree": 0, "disagree": 2, "too_close_to_tell": 4}, "mean_difference": 25.3, "mean_absolute_difference_as_percent_of_the_mean_size": 6.6, "mean_absolute_difference_in_changes_between_members_as_percent_of_their_mean_size": 148.2}, "ωB97M(2) against ωB97M-V": {"on_each_member's_sign": {"agree": 4, "disagree": 0}, "on_each_pair's_order": {"agree": 0, "disagree": 2, "too_close_to_tell": 4}, "mean_difference": 27.1, "mean_absolute_difference_as_percent_of_the_mean_size": 7.0, "mean_absolute_difference_in_changes_between_members_as_percent_of_their_mean_size": 158.9}, "CCSD(T) against ωB97M-V": {"on_each_member's_sign": {"agree": 3, "disagree": 0}, "on_each_pair's_order": {"agree": 0, "disagree": 0, "too_close_to_tell": 3}, "mean_difference": 36.9, "mean_absolute_difference_as_percent_of_the_mean_size": 9.6, "mean_absolute_difference_in_changes_between_members_as_percent_of_their_mean_size": null}}}, {"quantity": "the length of the bond that breaks, in Å", "methods_and_checks": ["Relaxed in PBE0-D3(BJ), in the DFT code. On 33 measured gas-phase bond lengths, PBE0-D3(BJ) is off by a mean of 0.009 Å (0.5%), and passes the marks that were set beforehand."], "members": [{"member": "TiCl3(OiPr)", "PBE0-D3(BJ)": 1.715}, {"member": "TiCl2(OiPr)2", "PBE0-D3(BJ)": 1.748}, {"member": "TiCl(OiPr)3", "PBE0-D3(BJ)": 1.771}, {"member": "Ti(OiPr)4", "PBE0-D3(BJ)": 1.8}]}]}